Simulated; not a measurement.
{"formula": "USCl3", "space_group": "Imma", "property": "band gap", "method": {"name": "HSE06, without phonons or spin–orbit coupling", "program": "dft", "known_error": "We have no test on such magnets, and in our tests on four magnetic dioxides of actinides HSE06 missed the measured gap by 0.3 eV on average."}, "notes": ["Whether the gap is direct is judged in the zone of the magnetic cell, which is twice as large as the crystal's primitive cell and folds its bands.", "Spin–orbit coupling, which is left out, splits a partly filled f shell, and may change this gap markedly.", "The remaining notes are on the crystal's structure and ground state.", "A partly filled 5f shell has several states in r²SCAN, and a calculation can end in one that is up to 0.1 eV per atom above the lowest, with another gap and another ranking of the magnetic orders. In our tests against measurement, r²SCAN bound uranium's fluorides and chlorides too strongly, by 0.06 to 0.24 eV per atom, and most at its highest valences.", "The ground state's moments on uranium are the spins alone, without the orbital moments that spin–orbit coupling brings. The real moments on uranium, and their order, may be quite different, or they may vanish.", "r²SCAN puts the filled 5f levels of uranium too high and the empty ones too low, so the real gap may be much wider than r²SCAN's, as it was by 1.5 to 2 eV in our tests of three dioxides.", "r²SCAN+rVV10 can choose the wrong magnetic order, or give one to a crystal that really has none."], "values": {"band_gap_eV": 2.13, "gap_type": "direct", "least_direct_gap_eV": 2.13, "band_gap_with_spin_orbit_eV": null}, "structure": {"cell": {"a": 8.015, "b": 8.616, "c": 8.245}, "sites": [["U", "4c", 0.25, 0.25, 0.25], ["S", "4e", 0, 0.25, 0.0582], ["Cl", "4e", 0, 0.25, 0.4665], ["Cl", "8g", 0.25, 0.5389, 0.25]], "relaxed_in": "r²SCAN+rVV10", "starting_structure": "a calculated one from the Alexandria database"}, "ground_state": {"method": "r²SCAN+rVV10", "program": "dft", "energy_above_hull_meV_per_atom": 143, "band_gap_eV": 1.18, "band_gap_with_spin_orbit_eV": 0.9, "magnetic_order": "antiferromagnetic"}, "notes_on_the_results": {"notes": ["HSE06 with spin–orbit coupling isn't set up here for magnets. The change that the coupling makes in r²SCAN+rVV10 would leave a gap of 1.85 eV, but what it does to this partly filled shell there needn't hold in HSE06."]}, "run_times": {"this_property": ["HSE06 single point with band energies, 2 runs (20 atoms, 3×3×3 k-mesh, bands at 7 k-points, spin-polarised): 7.7 to 8.0 min each on 32 vCPUs (Intel Xeon).", "PBEsol+U single point, 2 runs (20 atoms, 4 k-points, spin-polarised): 31 to 47 s each on 4 vCPUs (Intel Xeon).", "PBEsol+U search for the lowest filling of the orbitals (20 atoms, 4 k-points, spin-polarised, light settings): 8.2 min on 4 vCPUs (Intel Xeon).", "Together these used 9.0 vCPU-hours."]}}